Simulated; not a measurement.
{"formula": "Cs3Y2I9", "space_group": "P6_3/mmc", "property": "lattice thermal conductivity", "of": {"temperature_K": 300}, "method": {"name": "the phonons' Boltzmann equation by relaxation times, with three-phonon and isotope scattering, and wave-like tunnelling between branches, on forces from r²SCAN+rVV10", "program": "The DFT code and phono3py 4.13, with our own scripts for the force constants", "known_error": "In our tests near 300 K, some in PBEsol, crystals that were too anharmonic for this method or had imaginary modes came out at 0.3 to 4 times the measured value."}, "notes": ["An element's sites are numbered in the order in which the structure lists them.", "The values leave out spin–orbit coupling.", "The remaining notes are on the crystal's structure and ground state.", "The gap of a halide in r²SCAN+rVV10 is typically 25 to 35% too narrow, by our tests.", "With spin–orbit coupling a gap in r²SCAN+rVV10 is usually too narrow, so it needn't be nearer the real one than the gap without."], "caution": "Some of these results are doubtful; see the notes after them.", "values": {"conductivity_W_per_m_K": null}, "structure": {"cell": {"a": 8.358, "c": 21.084}, "sites": [["Cs", "2b", 0, 0, 0.25], ["Cs", "4f", "1/3", "2/3", 0.0711], ["Y", "4f", "1/3", "2/3", 0.6549], ["I", "6h", 0.5006, 0.0012, 0.25], ["I", "12k", 0.1614, 0.3228, 0.5831]], "relaxed_in": "r²SCAN+rVV10", "starting_structure": "a measured one from the Crystallography Open Database"}, "ground_state": {"method": "r²SCAN+rVV10", "program": "dft", "energy_above_hull_meV_per_atom": 1, "magnetic_order": "none"}, "notes_on_the_results": {"notes": ["The conductivity isn't settled, since the fitted force constants give imaginary phonons, among them one of 8i cm⁻¹ at Γ, moving the atoms mostly perpendicular to c, with 100% of its kinetic energy on I (80% on I2 and 20% on I1), which may be the fit's error or a real instability.", "With the imaginary modes simply left out, phono3py gives 0.19 W/(m K) at 300 K, as a mean over directions, with principal values from 0.17 to 0.21. That is by relaxation times and tunnelling, and without four-phonon scattering. It may be far off, and counts as no value. In our test in DFT, five real crystals with modes of up to 110i cm⁻¹ came out at 0.3 to 1.9 times their measured conductivities.", "Its harmonic spectrum, by frozen waves, leaves it unsettled whether any mode is imaginary. The lowest came out at 4i cm⁻¹ at Γ.", "The remaining notes are on the crystal's structure and ground state.", "The ground state's band edges weren't searched for again with spin–orbit coupling, so its gap with that may be too wide."]}, "run_times": {"this_property": ["Drawing of randomly displaced supercells: 2 s on 4 vCPUs (AMD EPYC).", "r²SCAN+rVV10 single point, 50 runs: from 10 s (84 atoms, 1 k-point) to 78 s (140 atoms, 2 k-points) on 16 vCPUs, summing to 33 min.", "r²SCAN DFPT permittivity and Born charges with their ground state (28 atoms, 32 k-points, further k-points of its own for the field's response): 87 s on 16 vCPUs (AMD EPYC).", "phono3py, harmonic phonons, after a fit of force constants to given forces (28 atoms, 243 q-points): 64 s on 16 vCPUs (AMD EPYC).", "phono3py, phonon Boltzmann transport by relaxation times with three-phonon scattering, after a fit of force constants to given forces (28 atoms, 243 q-points): 2.2 min on 16 vCPUs (AMD EPYC).", "Together these used 10 vCPU-hours."]}}